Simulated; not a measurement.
{"formula": "K2NaLiSe2", "space_group": "Ibam", "property": "electric field gradients and quadrupole couplings", "method": {"name": "r²SCAN+rVV10", "program": "dft", "known_error": "In our tests on 74 crystals, 83 quadrupole couplings of various elements lay typically 10% from the measured ones, and within 25% four times in five, though small ones can be far off."}, "notes": ["The gradients are for atoms at rest. Vzz is the tensor's principal value of largest size. A coupling is the size of eQVzz/h, for the isotope's tabulated quadrupole moment Q (Stone, IAEA, INDC(NDS)-0833, 2021).", "The remaining notes are on the crystal's structure and ground state.", "The gap in r²SCAN+rVV10 is typically 20 to 30% too narrow, by our tests."], "values": {"sites": {"K": {"Vzz_1e21_V_per_m2": 0.89, "asymmetry": 0.4, "isotope": "39K", "quadrupole_coupling_size_MHz": 1.3, "highest_NQR_line_MHz": 0.669}, "Na": {"Vzz_1e21_V_per_m2": -0.48, "asymmetry": 0.74, "Vzz_axis": "along a", "isotope": "23Na", "quadrupole_coupling_size_MHz": 1.22, "highest_NQR_line_MHz": 0.662}, "Li": {"Vzz_1e21_V_per_m2": -0.03, "asymmetry": 0.07, "isotope": "7Li", "quadrupole_coupling_size_MHz": 0.029, "highest_NQR_line_MHz": 0.014}, "Se": {"Vzz_1e21_V_per_m2": 2.34, "asymmetry": 0.29}}}, "structure": {"cell": {"a": 6.558, "b": 14.719, "c": 6.501}, "sites": [["K", "8j", 0.2491, 0.3274, 0], ["Na", "4a", 0, 0, 0.25], ["Li", "4b", 0.5, 0, 0.25], ["Se", "8j", 0.2296, 0.6032, 0]], "relaxed_in": "r²SCAN+rVV10", "starting_structure": "a calculated one from the Alexandria database"}, "ground_state": {"method": "r²SCAN+rVV10", "program": "dft", "energy_above_hull_meV_per_atom": 17, "magnetic_order": "none"}, "run_times": {"this_property": ["r²SCAN+rVV10 single point with electric field gradients (12 atoms, 128 k-points): 39 s on 4 vCPUs (Intel Xeon)."]}}